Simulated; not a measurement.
{"formula": "Ca2PuO4", "space_group": "Pbam", "property": "magnetic ground state among collinear orders", "method": {"name": "r²SCAN", "program": "dft", "known_error": "On compounds of Ce, Yb and the actinides in our tests, it told rightly whether a magnet has a net moment or is an antiferromagnet in 29 of 41, and gave moments to 30 of 43 that have no magnetic order."}, "notes": ["The moments are spins alone, and a site's is that within a sphere whose radius is about 0.4 of its atom's shortest bond.", "A label such as O2 counts that element's sites, in the structure's order.", "The values with spin–orbit coupling rest on a further run, with no atom moved and the spins started along c. All the others leave it out. A small change in an actinide's spin doesn't show that the coupling matters little.", "A partly filled 5f shell has several states in r²SCAN, and a calculation can end in one that is up to 0.1 eV per atom above the lowest, with another gap and another ranking of the magnetic orders.", "The moments on plutonium are the spins alone, without the orbital moment, which opposes the spin and is usually as large or larger. The real moments on plutonium, and their order, may be quite different, or they may vanish.", "r²SCAN puts the filled 5f levels of plutonium too high and the empty ones too low, so the real gap may be much wider than r²SCAN's, as it was by 1.5 to 2 eV in our tests of three dioxides."], "caution": "Some of these results are doubtful; see the notes after them.", "structure": {"cell": {"a": 5.804, "b": 9.886, "c": 3.488}, "sites": [["Ca", "4g", 0.0617, 0.3213, 0], ["Pu", "2b", 0, 0, 0.5], ["O", "4g", 0.2397, 0.0417, 0], ["O", "4h", 0.1513, 0.7983, 0.5]], "relaxed_in": "r²SCAN", "starting_structure": "a calculated one from the Alexandria database"}, "values": {"magnetic_order": "antiferromagnetic", "kind_of_order_is_decided_in_this_method": true, "net_moment_μB_per_formula_unit": 0.0, "site_moments_μB": {"Pu": [3.5, -3.5], "O2": [0.04, -0.04]}, "with_spin_orbit": {"sizes_of_spin_moments_μB": {"Pu": 3.33}}, "without_it_on_the_same_k_points": {"sizes_of_spin_moments_μB": {"Pu": 3.5}}, "list_of_orders": [{"order": "the ground state's order (spins opposed in all of the Pu–Pu pairs at 3.50 Å, half at 5.73 Å and all at 5.80 Å)", "energy_meV_per_magnetic_atom": -7.1}, {"order": "spins opposed in all of the Pu–Pu pairs at 3.50 Å, all at 5.73 Å and none at 5.80 Å", "energy_meV_per_magnetic_atom": -6.9}, {"order": "spins opposed in all of the Pu–Pu pairs at 3.50 Å, half at 5.73 Å and none at 5.80 Å", "energy_meV_per_magnetic_atom": -6.8}, {"order": "spins opposed in all of the Pu–Pu pairs at 3.50 Å, none at 5.73 Å and none at 5.80 Å", "energy_meV_per_magnetic_atom": -6.7}, {"order": "parallel spins", "energy_meV_per_magnetic_atom": 0}]}, "ground_state": {"method": "r²SCAN", "program": "dft", "energy_above_hull_meV_per_atom": 36}, "notes_on_the_results": {"notes": ["By their coarse meshes of k-points, the list's energies can be several meV off.", "Spins are opposed in all of the Pu–Pu pairs at 3.49 Å. The spins form (101) layers 1.5 Å apart, two up and two down.", "This is the lowest state found from eight collinear starts. The list's distances and energies, per Pu, are from rougher runs with fewer k-points, on the structure relaxed from parallel spins. With the two compared states relaxed and with the full k-points, this state lies 7.7 meV per Pu below parallel spins. The list leaves out further states, from +1.2 up."]}}